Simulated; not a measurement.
{"fragment": "H2", "formula": "H2", "covered_by": "O*, 20 in the cell, or 14.8 a nm²", "face": "Mo₃Si(110)", "about": "Part of a network of reactions for the thermal atomic layer deposition of Mo3Si on itself. The slab was cut from the crystal at rev-vdW-DF2's lattice (a = 4.891 Å), and is 6.7 Å thick, with its lowest 44% of atoms held and Si outermost. In rev-vdW-DF2 it had the lowest surface energy of 15 endings of 5 low-index faces that aren't polar, each in its smallest cell, at chemical potentials midway between those of the film's equilibria with its two neighbouring solids. In rev-vdW-DF2's tests of this slab with Cl, CO and an adatom, a finer k-mesh than the energies' moved an energy of adsorption by up to 0.008 eV (0.5%), a wider cell (where the site was the same) by 0.005 eV (0.3%), and more held layers by 0.05 eV (3.1%), where the percentages are of those energies' mean size.", "method": "Plane-wave PAW DFT in our DFT code. rev-vdW-DF2 made the structures and vibrations, from starts that learned potentials proposed, and r²SCAN+rVV10, optB88-vdW and RPBE are single points on those structures. optB88-vdW is close kin to rev-vdW-DF2, so their agreement shows little. RPBE has no dispersion, so it binds large fragments too weakly, to the slab and to each other. A star marks what is adsorbed. Energies are electronic, with no zero-point energy unless they say so. PET-MAD ran with D3 dispersion. The slab is Mo48Si24, with its lowest 32 atoms held, in a cell of 1.35 nm² by 22.5 Å, with a dipole correction. Its k-mesh is 2×2 shifted for structures and 3×3 shifted for energies, which are extrapolated from a Gaussian smearing of 0.2 eV. Each energy had a search for lower electronic states. rev-vdW-DF2's also tested for a magnet, and the other methods have spin only where it found one. In a bond or a structure the slab's atoms are marked (s) and the layer's (l), and z is from the slab's highest atom under the layer alone. Atoms count as bonded within 1.22 times the sum of their covalent radii plus 0.1 Å, and hollows of different stacking aren't told apart. Wavenumbers are with the slab held still, so by the reduced mass the stretch of a bond to one of its atoms is too low, by up to about half where that atom is much the lighter. The layer is held still too, so the stretch of a heavy atom's bond to one of its light atoms can be several times too low. The layer's copies are spectators, and whatever the equation names is added to them. Every structure has that same count, which stay whole on the slab but are arranged anew, and its energy is taken against the layer alone, as its own search arranged it, which needn't be the lowest way. What is added can squeeze the spectators into the rest of a small cell, which can cost more than on a wide face at this coverage. Only a metal atom that is added, bare or in a complex, may bond to spectators, and not if one of its ligands is their like. Any other bond to one counts as another species, and so as another step. Whether such a layer would form, or last at a process's temperature, isn't tested here.", "the_layer_alone_in_rev-vdW-DF2": {"copies_by_their_bonds": {"O to 2 Mo and 1 Si": 14, "O to 1 Mo and 1 Si": 4, "O to 2 Si": 2}, "it_rebuilds_the_face": "It moves atoms of the slab by up to about 1.1 Å."}, "known_errors": ["Against 9 binding energies of H, O and small molecules on Ru, Rh and Ir, derived from measurements, the mean absolute error was 0.33 eV (29% of the mean size) in rev-vdW-DF2, 0.49 (43%) in r²SCAN+rVV10, 0.33 (29%) in optB88-vdW and 0.29 (25%) in RPBE. In rev-vdW-DF2, all of them were too strong. RPBE's error is mostly that of NH₃ and two alkanes, which it binds too weakly or not at all. In rev-vdW-DF2, 7 differences between them of over 0.2 eV (0.61 on average) were 25% off, and 100% had the right sign. So rev-vdW-DF2 missed our pass mark (0.2 eV and 25%, with differences under 50% off and 85% right in sign). Trends between faces are barely tested. No measured case had a halogen, a precursor or a large ligand, or was on Mo or a compound.", "That check is of clean faces. Among spectators only two values were checked, water's binding among O on Ru and CO's barrier to burning among O on Rh (with 0.44 of a layer, against the measured 0.5), and the mean absolute error was 0.18 eV (20% of the mean size) in rev-vdW-DF2, 0.33 (37%) in r²SCAN+rVV10, 0.18 (21%) in optB88-vdW and 0.27 (30%) in RPBE. These are too few for a pass.", "A lower arrangement may exist. A fragment that is no step's reactant has seldom had such a start.", "Of 161 random states and tops on covered faces, a search twice as long from another seed found one lower by over 0.1 eV for 29 (18%), by 1.12 eV at most, and only a higher one for 25. It found one for 1 of the 2 that had none.", "In 14 random cases with no spin in the narrower cells, VASP's r²SCAN+rVV10 gave the saddles' heights over their two ends within 0.008 eV of this program's on average (1.0% of their mean size), and 0.04 eV at worst."], "search": "The learned potential PET-MAD relaxed 112 starts, and then 64 changes to the lowest. The starts brought the free molecule down onto the layer or into a hole in it, or took its poses from the clean face, so a lower form may lie behind a barrier. Some were set aside, as it bonded to a spectator (5 starts); one of the slab's atoms left its site (1 start); two spectators came within bonding distance (1 start); it left the surface (1 start). Another learned potential relaxed the lowest again. DFT relaxed 5 of the proposed structures.", "reaction": "H2(g) → H2*", "its_energy_eV": {"covered": {"rev-vdW-DF2": -0.07, "r²SCAN+rVV10": -0.06, "optB88-vdW": -0.09, "RPBE": 0.01, "range": "0.10 eV, of values near zero (0.03 eV without RPBE)", "signs": "too near zero to tell"}, "clean": {"rev-vdW-DF2": -0.38, "r²SCAN+rVV10": -0.45, "optB88-vdW": -0.32, "RPBE": -0.16}}, "rise_from_the_clean_face_eV": {"rev-vdW-DF2": 0.31, "r²SCAN+rVV10": 0.38, "optB88-vdW": 0.23, "RPBE": 0.17, "range": "0.21 eV, 77% of their mean size (0.15 eV without RPBE)", "signs": "agree"}, "in_rev-vdW-DF2": {"bonded": "it lies clear of the slab", "bonded_on_the_clean_face": "H to 1 Mo (×2)", "bonds_to_the_slab_Å": "none, and the nearest contact is 3.37 Å", "own_bonds_Å": {"H1–H2": 0.75}, "bader_charge_e": 0.0, "bader_charges_e": {"H1": 0.0, "H2": 0.0}, "work_function_eV": {"the_layer_alone": 6.06, "with_it": 6.05}, "wavenumbers_cm-1": "34 91 108 185 263 4277", "to_the_nearest_spectators_Å": ["H2–O(l) 3.05", "H1–O(l) 3.06", "H2–O(l) 3.20"], "structure_Å": "H1 0.00 0.00 2.81; H2 -0.33 -0.66 2.67; O(l) -1.69 -1.92 0.25; O(l) 0.34 0.34 -0.21; O(l) 1.06 -2.20 0.23"}, "notes": ["H2* is bound differently on the clean face (H to 1 Mo (×2)), so the two faces' values are of unlike states."], "notes_on_the_results": {"doubts": ["H2*, with the layer, moves an atom of the slab by about 1.18 Å, so it doesn't simply lie on the face as that was cut."]}, "run_times": ["a search for a fragment's layers with the learned potential PET-MAD (104 atoms): 3,660 s on 16 vCPUs (AMD EPYC).", "anneals by molecular dynamics, and relaxations with a learned potential, and not DFT (92 atoms): 104 s on one shared H100.", "relaxations with a learned potential, and not DFT, 2 runs (92 to 94 atoms): 2 s each on one shared H100.", "rev-vdW-DF2 relaxation of a slab in our DFT code, 10 runs (92 to 94 atoms): 49 to 263 s each on 16 vCPUs (AMD EPYC, Intel Xeon).", "rev-vdW-DF2 single point on a slab in our DFT code, with a search for lower electronic states, 5 runs (92 to 94 atoms): 70 to 698 s each on 16 vCPUs (AMD EPYC, Intel Xeon).", "a search for a fragment's poses with the learned potential PET-MAD (74 atoms): 199 s on 16 vCPUs (AMD EPYC).", "a search for a fragment's poses among spectators with the learned potential PET-MAD (94 atoms): 566 s on 16 vCPUs (Intel Xeon).", "r²SCAN+rVV10 single point on a slab in our DFT code, with a search for lower electronic states, 3 runs (92 to 94 atoms): 134 to 263 s each on 16 vCPUs (AMD EPYC, Intel Xeon).", "optB88-vdW single point on a slab in our DFT code, with a search for lower electronic states, 3 runs (92 to 94 atoms): 41 to 81 s each on 16 vCPUs (AMD EPYC).", "RPBE single point on a slab in our DFT code, with a search for lower electronic states, 3 runs (92 to 94 atoms): 60 to 78 s each on 16 vCPUs (AMD EPYC, Intel Xeon).", "rev-vdW-DF2 force constants of an adsorbate by finite differences in our DFT code (94 atoms): 696 s on 16 vCPUs (Intel Xeon)."]}